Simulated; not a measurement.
{"property": "XPS core-level shifts at a defect", "host": "monoclinic HfO₂", "formula": "HfO2", "space_group": "P2_1/c", "defect": "Ba on a site of Hf next to S on a site of O", "symbol": "Ba_Hf–S_O(+2)", "charge": 2, "series": ["Core-level shifts of S in monoclinic HfO₂", "Core-level shifts of Ba in monoclinic HfO₂", "Core-level shifts of the host's atoms around a guest on a site of Hf next to S on a site of O in monoclinic HfO₂"], "method": "Every value is calculated by DFT, and not measured, in the plane-wave PAW program VASP 6.6.1. The cell has 144 sites, on a lattice from r²SCAN in our DFT code, with one mean-value k-point, a cutoff of 410 eV and the PAW files Ba_sv, Hf_sv_GW, O and S_GW. The start is the lowest state of this charge in an earlier search of many sites, shapes and spins, in r²SCAN and HSE06. Its relaxation is in the meta-GGA r²SCAN, as a closed shell. That state's bonds, charges and core levels are used to choose at most three atoms, within 5.5 Å of the defect. On that structure, r²SCAN, the screened hybrid HSE06 and the GGA PBEsol give each one's binding energy as the difference of two total energies (ΔSCF), without and with a whole core hole. Its electron leaves the cell, the valence electrons relax, and the atoms and the other core electrons are held. The hole has no spin, and there is no spin–orbit coupling. Such an energy holds a constant of the PAW file, so only its shift is given, from a reference in the same supercell. Our own code aligns each cell with the perfect one by its far atoms' core levels, and takes out the potential of a charged defect's images, as Kumagai and Oba's point charges (Phys. Rev. B 89, 195205) in the crystal's calculated static permittivity. Bader charges are from critic2, with the smooth valence density summed in the whole density's basins, so they can differ from all-electron ones. The warm-ups start from neutral atoms' density, which in a charged cell draws a harmless warning from VASP's mixer (BRMIX).", "definitions": "A positive shift is to a higher binding energy. It's that between two peaks of one sample, with one Fermi level, in the limit of few defects. A defect that moves the Fermi level also moves all the peaks together, which isn't counted. A charged defect's own potential is counted, with no screening by free carriers or by a nearby defect of the other sign. The initial-state part is from the Kohn–Sham core level in the ground state, and the screening part is the rest, which is negative where the electrons screen the hole better than at the reference. The final state is the one that an SCF with a closed shell reached, and there are no satellites, widths or intensities. Few atoms lie beside a dilute defect, so a shift doesn't show that its peak could be seen. A small v is a vacancy.", "lab_check": "This method missed its lab check, whose mark was a mean miss of 25%. On 36 shifts of a host's atom with one or two known bonds changed, r²SCAN's mean miss was 0.63 eV, or 56% of the measured shifts' mean size (59% in HSE06 and 52% in PBEsol). Of the 34 that were measured at 0.3 eV or more, it gave 33 the right sign and 1 almost no shift, but it gave the smaller shift of Si–H in silicon the wrong sign. All are lines of O, C, Si, Ge or As, so no metal's line was checked, and none was measured at a lone defect in a bulk crystal. They are of the same bond at a surface, at an interface or in a film, where its strain, screening and charge differ. Our shift was too large in 13 of the 14 where our defect was charged (mostly O–H), and too small in 15 of the 22 where it was neutral. On 6 shifts between two forms of a guest, mostly in heavily doped or implanted samples, r²SCAN's mean miss was 2.55 eV (89%), with every sign right. Most of that miss is from two shifts in SiO₂ between forms of opposite charge, which it made about 2.5 times too large.", "known_error": "In our tests in r²SCAN, a cell about twice as large moved 35 shifts at 16 charged defects by a mean 0.02 eV (1.5% of their mean size) and at most 0.08, and 12 shifts at 6 neutral ones by a mean 0.04 eV (6%) and at most 0.15, at a deep defect in silicon. A cutoff of 600 eV with harder PAW files for the light elements moved 20 shifts by a mean 0.01 eV (0.7%). Like atoms' core levels in the perfect cells differ by up to 0.04 eV, and mostly by under 0.01, so a shift of under 0.1 eV means little. Searching 61 defects again, with three times the random moves, found a lower state at 7 of their 183 stable charges (4%).", "notes": ["In our tests on a few gas molecules, the frozen core of this PAW file for S made S 2p shifts about 6% larger than all-electron ΔSCF's in PySCF."], "lines": [{"line": "S 2p", "atom": "S1", "which": "the defect's own S", "neighbours_in_r²SCAN": "2 O at 1.65 to 1.66 Å, 4 Hf at 2.47 to 3.31 Å and 1 Ba at 3.14 Å", "Bader_charge_in_r²SCAN_e": 1.06, "against": "the line of S_O(0) in the same crystal", "shift_eV": {"r²SCAN": 4.93, "HSE06": 5.17, "PBEsol": 4.65}, "agreement_between_methods": "The three methods agree on the sign. They span 0.52 eV, or 11% of their mean size.", "parts_in_r²SCAN_eV": {"initial_state": 4.73, "screening": 0.2}, "alignment_and_images_included_in_r²SCAN_eV": 0.36, "reference_sites_in_r²SCAN": [{"neighbours": "5 Hf at 2.37 to 3.18 Å and 8 O at 2.68 to 3.00 Å", "Bader_charge_e": -1.11}]}, {"line": "Ba 3d", "atom": "Ba2", "which": "the defect's own Ba", "neighbours_in_r²SCAN": "9 O at 2.34 to 3.15 Å and 1 S at 3.14 Å", "Bader_charge_in_r²SCAN_e": 1.57, "against": "the line of Ba_Hf(-2) in the same crystal", "shift_eV": {"r²SCAN": 2.67, "HSE06": 2.73, "PBEsol": 2.52}, "agreement_between_methods": "The three methods agree on the sign. They span 0.21 eV, or 8% of their mean size.", "parts_in_r²SCAN_eV": {"initial_state": 2.73, "screening": -0.06}, "alignment_and_images_included_in_r²SCAN_eV": 0.83, "reference_sites_in_r²SCAN": [{"neighbours": "7 O at 2.36 to 2.61 Å", "Bader_charge_e": 1.56}]}, {"line": "O 1s", "atom": "O3", "which": "the O whose bonds the defect changes most, or one of several such, which is on or near a site of its own, 1.6 Å from the nearest part of the defect", "neighbours_in_r²SCAN": "1 S at 1.65 Å, 2 Hf at 2.13 to 2.31 Å and 1 Ba at 2.57 Å", "Bader_charge_in_r²SCAN_e": -1.27, "against": "the line of O on the same kind of site in the perfect crystal", "shift_eV": {"r²SCAN": 2.24, "HSE06": 2.31, "PBEsol": 2.12}, "shift_from_the_mean_line_of_all_its_sites_eV": {"r²SCAN": 1.99, "HSE06": 2.05, "PBEsol": 1.88}, "agreement_between_methods": "The three methods agree on the sign. They span 0.19 eV, or 9% of their mean size.", "parts_in_r²SCAN_eV": {"initial_state": 2.31, "screening": -0.07}, "alignment_and_images_included_in_r²SCAN_eV": 0.44, "reference_sites_in_r²SCAN": [{"share": 0.5, "neighbours": "4 Hf at 2.14 to 2.25 Å", "Bader_charge_e": -1.35, "shift_from_the_mean_eV": 0.24}, {"is_this_atom's": true, "share": 0.5, "neighbours": "3 Hf at 2.04 to 2.14 Å", "Bader_charge_e": -1.29, "shift_from_the_mean_eV": -0.24}]}], "structure_in_r²SCAN": {"shape": "One S lies between the sites, with 2 O at 1.65 to 1.66 Å, 3 Hf at 2.47 to 3.07 Å and 1 Ba at 3.14 Å. One Ba lies 0.85 Å from a 7-fold site of Hf, with 9 O at 2.34 to 3.15 Å and 1 S at 3.14 Å. A 3-fold site of O is empty, 3.43 Å from the S and 1.31 Å from the Ba. Those two atoms are 3.14 Å apart. The empty site of O is of kind 2 of 2, which has 3 Hf at 2.04 to 2.14 Å in the perfect crystal.", "largest_force_eV_per_Å": 0.04, "triplet_above_the_closed_shell_at_this_structure_and_k_point_eV": 4.17, "nearest_and_most_shifted_atoms": {"columns": "atom, x, y and z (Å from the defect's middle), Bader charge (e), and initial-state shift (eV; Ba 3d, Hf 4f, O 1s and S 2p) from its own site in the perfect crystal, or for one of the defect's own atoms from its reference", "rows": ["S1 0.049 -2.049 0.638 +1.06 +4.73", "Ba2 -0.607 0.798 -0.516 +1.57 +2.73", "O3 -0.127 -0.676 1.535 -1.27 +2.31", "O4 0.062 -1.538 -0.941 -1.26 +2.24", "O5 0.037 -3.189 2.584 -1.26 +0.60", "O6 2.602 1.769 0.683 -1.37 +1.12", "O7 0.631 -4.092 -0.217 -1.26 +0.47", "O8 -2.043 1.870 -2.015 -1.32 -0.03", "Hf9 1.899 3.011 -0.943 +2.59 +0.67", "Hf10 1.526 0.590 1.983 +2.57 +0.62", "Hf11 1.960 -2.489 -0.861 +2.58 +0.40", "Hf12 -1.798 -2.082 2.300 +2.59 +0.32", "O13 -2.411 1.875 0.836 -1.33 -0.02", "O14 0.895 1.965 -2.506 -1.34 +0.75", "O15 0.110 1.986 2.313 -1.32 +0.81", "O16 -0.026 3.680 -0.989 -1.32 +0.70", "O17 2.490 1.655 3.433 -1.34 +0.81", "O18 2.842 4.353 -2.057 -1.31 +0.97"]}, "references": {"Ba_Hf(-2)": "One Ba lies on a 7-fold site of Hf, with 7 O at 2.36 to 2.61 Å.", "S_O(0)": "One S lies 0.70 Å from a 3-fold site of O, with 4 Hf at 2.37 to 3.05 Å and 8 O at 2.68 to 3.00 Å. The site of O that holds S is of kind 2 of 2, which has 3 Hf at 2.04 to 2.14 Å in the perfect crystal."}, "primitive_cell_Å": ["5.1136 0.0000 -0.0068", "0.0000 5.1816 0.0000", "-0.8647 0.0000 5.2237"], "supercell_matrix": [[-1, 2, -1], [1, 2, 1], [2, -1, -1]], "nearest_image_Å": 12.4}, "run_times": ["r²SCAN relaxation in VASP, with core levels and a triplet's single point, 3 runs (144 atoms): 564 to 2,510 s each on 16 vCPUs (AMD EPYC, Intel Xeon).", "r²SCAN relaxation of the perfect cell in VASP, with core levels and Bader charges (144 atoms): 341 s on 16 vCPUs (AMD EPYC).", "r²SCAN single point in VASP, and its Bader charges in critic2, 4 runs (144 atoms): 250 to 348 s each on 16 vCPUs (AMD EPYC).", "r²SCAN single points without a core hole and with each, in VASP, from a semilocal warm-up, 4 runs (144 atoms): 305 to 891 s each on 16 vCPUs (AMD EPYC, Intel Xeon).", "HSE06 single point without a core hole, in VASP, from a semilocal warm-up, 4 runs (144 atoms): 1,096 to 2,095 s each on 16 vCPUs (AMD EPYC, Intel Xeon).", "HSE06 single point with a core hole, in VASP, from a semilocal warm-up, 7 runs (144 atoms): 1,242 to 2,184 s each on 16 vCPUs (AMD EPYC, Intel Xeon).", "PBEsol single points without a core hole and with each, in VASP, from a semilocal warm-up, 4 runs (144 atoms): 185 to 549 s each on 16 vCPUs (AMD EPYC, Intel Xeon).", "PBEsol single point without a core hole, in VASP, from a semilocal warm-up (144 atoms): 222 s on 16 vCPUs (AMD EPYC)."]}